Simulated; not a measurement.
{"formula": "Ti4Ni2O", "space_group": "Fd-3m", "property": "the elastic constants, and the bulk, shear and Young's moduli", "method": {"name": "small strains, starting from the crystal as relaxed in vdW-DF2", "program": "VASP 6.6.1", "run_in": "vdW-DF2", "as_run": ["VASP strained the relaxed crystal, in vdW-DF2."], "in_general": "The cell is strained slightly along each independent direction, its atoms are relaxed, and the elastic constants are read from the stresses, in the ground state's own method and magnetic order. The moduli are Hill's means for a dense polycrystal at 0 K. They say how a perfect crystal gives at first, and nothing of when it yields or breaks. Our DFT code, VASP or ABINIT gives the forces and stresses, and our own scripts fit the constants to them. Outside our DFT code they also relax the atoms, and they correct VASP's stress for its cutoff."}, "notes": ["VASP strained the relaxed crystal, in vdW-DF2."], "values": {"bulk_modulus_in_GPa": 152, "shear_modulus_in_GPa": 62, "Young's_modulus_in_GPa": 163}, "structure": {"origin_choice": 2, "cell": {"a": 11.532}, "sites": [["Ti", "16c", 0, 0, 0], ["Ti", "48f", 0.4428, 0.125, 0.125], ["Ni", "32e", 0.2132, 0.2132, 0.2132], ["O", "16d", 0.5, 0.5, 0.5]], "relaxed_in": "vdW-DF2", "starting_structure": "a measured one from the Crystallography Open Database"}, "notes_on_the_results": {"notes": ["Elastic constants in GPa (atoms relaxed under strains of about 2%): C₁₁ = 236, C₁₂ = 109, C₄₄ = 60.8.", "A polycrystal, by Hill's mean: bulk modulus 152 GPa, shear modulus 61.9 GPa, Young's modulus 163 GPa, Poisson's ratio 0.32."]}, "run_times": {"this_calculation": ["The learned potential PET-OMat, finite-difference Hessian to precondition DFT's relaxation, 3 runs (28 atoms): 14 to 16 s each on 4 vCPUs (Intel Xeon), summing to 44 s.", "VASP, vdW-DF2 relaxation in a fixed cell for the elastic constants, 3 runs (28 atoms, 7×7×7 k-mesh, spin-polarised): from 57 min (3 steps) to 5.6 h (8 steps) on 32 vCPUs (AMD EPYC), summing to 12 h.", "Together these used 378 vCPU-hours."]}}